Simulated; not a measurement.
{"property": "formation energy and charge levels of a defect in a 2D semiconductor or insulator", "host": "monolayer WSi₂N₄ (MoSi₂N₄ type (α₁))", "formula": "WSi2N4", "defect": "Ti on a site of W", "symbol": "Ti_W", "series": ["Atoms on a site of W, in monolayer WSi₂N₄, with what is put in changing", "Monolayers with Ti on the site of a cation, with the host changing"], "method": "Plane-wave PAW DFT in our DFT code, on a free-standing monolayer that repeats only in its plane, with no symmetry and no vibrations. r²SCAN+rVV10 made 60 rough relaxations in a cell of 112 sites at one k-point, from different sites, remade bonds, random moves and net spins, and from the lowest neutral shapes among 120 relaxations in a learned potential. The search had no starts from the learned potential PET-MAD. In 3,051 other cases its starts gave a neutral form over 0.1 eV (4% of a typical gap) below the other first starts' in 1.0%, and such a form of another defect in 2.4%. That test covered only neutral states. r²SCAN+rVV10 relaxed the lowest few at each charge in the main cell of 252 sites at Γ, and HSE06, which has no dispersion here, relaxed the lowest few of those, and each charge's shape at the next. r²SCAN+rVV10 also tried HSE06's lowest. rev-vdW-DF2 relaxed only r²SCAN+rVV10's lowest, or failing that HSE06's. Each of these three functionals has its own lattice, which is held. Forces were brought under 0.025 eV/Å. The charges from −2 to +2 were tried. The screened hybrid is a single point on HSE06's structure. It is r²SCAN with a share of exact exchange that follows the sheet's calculated screening, from 11% at short range to 100% at long range. Spin–orbit coupling is only in the values that name it, which are single points with any moment along the normal. Each listed charge's lowest state in the main cell was tested by our DFT code's search for lower electronic states. A charged cell is corrected to a lone defect by our own form of the dielectric-slab correction (after Komsa and others, Phys. Rev. X 4, 031044), with r²SCAN+rVV10's static polarisabilities and the far atoms' potentials.", "lab_check_and_known_error": "This kind missed its lab check for levels, sites and ionisation energies, and passed it for the type of doping. The levels were measured by tunnelling in Mo and W dichalcogenides on substrates, while these sheets are free, and are themselves uncertain by 0.1 to 0.35 eV. With spin–orbit shifts added, HSE06's one-electron levels missed 21 measured depths by 0.30 eV on average (14% of the gap, against a mark of 10%), mostly by being shallower, and ordered 87% of clearly different pairs rightly. Its charge transition levels missed 12 by 0.29 eV (15%), the screened hybrid's by 0.27 (14%), and both ordered only 55% rightly. HSE06 had the measured type of doping in 24 of 26 cases, and the site, shape or spin in 10 of 14, some of them measured on thicker crystals, and two hosts' ionisation energies missed by 3% on average. Before doubtful measurements were set aside those were 25 of 29, 10 of 15 and, for three hosts, 6%. No formation energy was checked against a measurement. In r²SCAN+rVV10, and mostly in Mo and W dichalcogenides, a cell about twice as large moved formation energies and levels by 0.02 eV on average (under 1% of the mean energy or gap), though a shallow carrier's can move by 0.2. In that functional VASP repeated 49 formation energies to 0.02 eV on average (0.7% of their mean size), and 99 levels to under 0.01 eV (0.3% of the gap). In 59 cases from across this kind, a search with three times the starts found an HSE06 state that was over 0.1 eV lower (4% of a typical gap) at 10 of 195 charges, by up to 0.85 eV, though at none in a Mo or W dichalcogenide.", "definitions": "A defect counts as named while its guests stay near their sites and no other atom leaves its own by most of a bond. Other defects of the same atoms, such as swaps, weren't searched in full. Charge transition levels are thermodynamic, between the lowest shapes and spins found at each charge, and include the weakly screened energy of charging a sheet in vacuum. Of the band gaps, only the screened hybrid's and G₀W₀'s have that energy too, so a level just beyond another method's edge (a negative depth) can be inside a free sheet's gap. The screened hybrid's depths can be a few tenths of an eV too large, as its gap is mostly wider than G₀W₀'s and lacks spin–orbit coupling. A substrate or a dielectric would narrow the gap, and make donors and acceptors shallower. A carrier spreads over the cell if its mean weight on the outer half of the atoms is over 60% of that on all. A charge that is only such a carrier isn't counted, and a method that doesn't hold a charge has no value for its levels. A defect that is positive at mid-gap acts as a donor, and one that is negative as an acceptor, while a neutral one may still be a deep trap. There two charges are given where a level lies within 0.1 eV, and a neutral defect's spread carrier counts as given up. The screening length is 2π times the in-plane polarisability. One-electron levels are Kohn–Sham eigenvalues above that method's valence band, aligned by the far atoms with no charge correction. They're among the ten bands on either side of the last filled one, less those that spread over the cell. Without spin or spin–orbit coupling each holds two electrons. HSE06's solid reservoirs have r²SCAN+rVV10's cells, which are scaled to its own minimum unless they hold layers, chains or molecules. In a limit that is rich in one of the host's elements, the monolayer sets the other's, and no further compound is considered. A method in which the monolayer is unstable against its elements has no such limits. Heights count from the bent sheet, and nearest atoms are in Å from the defect's middle, with z along the normal. Moments are Hirshfeld's. A small v is a vacancy.", "notes": ["At the charge +2, r²SCAN+rVV10 didn't hold a further hole at the defect.", "At the charge +1, HSE06 didn't hold a further hole at the defect."], "host_values": {"lattice_constants_Å": {"HSE06": [2.889], "r²SCAN+rVV10": [2.892], "rev-vdW-DF2": [2.907]}, "bonds_in_HSE06_Å": {"Si–N": [1.73, 1.74], "W–N": [2.08]}, "band_gap_eV": {"HSE06": 2.64, "screened hybrid": 3.26, "r²SCAN+rVV10": 2.24, "rev-vdW-DF2": 2.08, "r²SCAN+rVV10 with spin–orbit coupling": 2.23, "G₀W₀ from r²SCAN, on HSE06's structure": 3.07}, "valence_band_from_the_vacuum_eV": {"HSE06": -5.48, "screened hybrid": -5.79, "r²SCAN+rVV10": -5.22, "rev-vdW-DF2": -5.35, "r²SCAN+rVV10 with spin–orbit coupling": -5.22}, "static_screening_length_in_r²SCAN+rVV10_Å": 46.8, "formation_energy_eV_per_formula_unit": {"HSE06": -7.08, "r²SCAN+rVV10": -7.95, "rev-vdW-DF2": -7.24}}, "formation_energy_when_neutral_eV": {"from hcp Ti and bcc W": {"HSE06": -0.29, "r²SCAN+rVV10": -0.51, "rev-vdW-DF2": -0.45}}, "charge_with_the_Fermi_level_at_mid_gap": {"HSE06": "-1", "screened hybrid": "-1", "r²SCAN+rVV10": "-1", "rev-vdW-DF2": "-1"}, "charges_stable_within_the_gap": {"HSE06": [0, -1, -2], "screened hybrid": [0, -1, -2]}, "charge_transition_levels": [{"transition": "(0/-1)", "from_the_vacuum_eV": {"HSE06": -4.73, "screened hybrid": -4.7, "r²SCAN+rVV10": -4.59, "rev-vdW-DF2": -4.72, "r²SCAN+rVV10 with spin–orbit coupling": -4.59}, "above_the_valence_band_eV": {"HSE06": 0.75, "screened hybrid": 1.09, "r²SCAN+rVV10": 0.62, "rev-vdW-DF2": 0.62, "r²SCAN+rVV10 with spin–orbit coupling": 0.62}, "below_the_conduction_band_eV": {"HSE06": 1.89, "screened hybrid": 2.17, "r²SCAN+rVV10": 1.62, "rev-vdW-DF2": 1.46, "r²SCAN+rVV10 with spin–orbit coupling": 1.6}}, {"transition": "(-1/-2)", "from_the_vacuum_eV": {"HSE06": -3.69, "screened hybrid": -3.65, "r²SCAN+rVV10": -3.61, "rev-vdW-DF2": -3.79, "r²SCAN+rVV10 with spin–orbit coupling": -3.61}, "above_the_valence_band_eV": {"HSE06": 1.79, "screened hybrid": 2.14, "r²SCAN+rVV10": 1.61, "rev-vdW-DF2": 1.55, "r²SCAN+rVV10 with spin–orbit coupling": 1.61}, "below_the_conduction_band_eV": {"HSE06": 0.85, "screened hybrid": 1.12, "r²SCAN+rVV10": 0.64, "rev-vdW-DF2": 0.53, "r²SCAN+rVV10 with spin–orbit coupling": 0.62}}], "agreement_of_the_methods": "HSE06, r²SCAN+rVV10 and rev-vdW-DF2 agree on the sign of the formation energy from the elements, and span 0.22 eV, or 43% of the largest. HSE06, screened hybrid, r²SCAN+rVV10 and rev-vdW-DF2 agree on its charge at mid-gap. From the vacuum, the 4 functionals' (0/-1) levels span 0.14 eV, or 5% of HSE06's gap. From the vacuum, the 4 functionals' (-1/-2) levels span 0.18 eV, or 7% of HSE06's gap.", "states": [{"charge": 0, "method": "HSE06", "net_spin_μB": 0, "structure": "One Ti lies on a site of W, with 6 N at 2.08 Å and 6 W at 2.90 Å.", "Bader_charges_e": ["Ti +1.91"], "one_electron_levels_in_the_gap_eV": {"HSE06": ["0.62: empty, 42% on W, 35% on N, 16% on Ti, 6% on Si"], "r²SCAN+rVV10 with spin–orbit coupling": ["0.32 (×2): empty"]}, "nearest_atoms": ["Ti 0.00 0.00 0.00", "N -1.47 -0.85 1.21", "N -1.47 -0.85 -1.21", "N 0.00 1.70 1.21", "N 0.00 1.70 -1.21", "N 1.47 -0.85 1.21", "N 1.47 -0.85 -1.21", "W -1.44 2.52 0.00", "W -2.90 -0.01 0.00", "W 1.47 -2.51 0.00", "W 2.90 -0.02 0.00", "W -1.46 -2.51 0.00", "W 1.44 2.52 0.00"], "next_states_found": [{"higher_by_eV": {"HSE06": 0.25}, "net_spin_μB": 2, "structure": "One Ti lies on a site of W, with 6 N at 2.08 Å and 6 W at 2.87 (×2), 2.91 (×2) and 2.93 (×2) Å."}]}, {"charge": -1, "method": "HSE06", "net_spin_μB": 1, "structure": "One Ti lies on a site of W, with 6 N at 2.09 Å and 6 W at 2.89 Å.", "largest_moments_μB": ["Ti 0.23", "W 0.08", "W 0.08", "W 0.08", "W 0.08", "W 0.08", "W 0.08"], "Bader_charges_e": ["Ti +1.88"], "one_electron_levels_in_the_gap_eV": {"HSE06": ["0.27: up, filled, 46% on W, 34% on N, 13% on Ti, 7% on Si", "0.99: down, empty, 43% on W, 35% on N, 15% on Ti, 6% on Si"], "r²SCAN+rVV10 with spin–orbit coupling": ["0.15: filled", "0.29: filled", "0.58: empty"]}, "charge_correction_eV": 1.12, "nearest_atoms": ["Ti 0.00 0.00 0.00", "N -1.46 -0.85 -1.22", "N 0.00 1.69 1.22", "N 0.00 1.69 -1.22", "N -1.46 -0.85 1.22", "N 1.47 -0.85 1.22", "N 1.46 -0.85 -1.22", "W -1.44 2.51 0.00", "W -2.89 -0.01 0.00", "W 1.45 -2.50 0.00", "W 2.89 -0.01 0.00", "W 1.44 2.51 0.00", "W -1.45 -2.50 0.00"]}, {"charge": -2, "method": "HSE06", "net_spin_μB": 0, "structure": "One Ti lies on a site of W, with 6 N at 2.08 Å and 6 W at 2.88 Å.", "Bader_charges_e": ["Ti +1.87"], "one_electron_levels_in_the_gap_eV": {"HSE06": ["0.07 (×2): filled, 55% on W, 35% on N, 8% on Ti", "0.59: filled, 44% on W, 35% on N, 15% on Ti, 6% on Si"], "r²SCAN+rVV10 with spin–orbit coupling": ["0.25 (×2): filled", "0.61 (×2): filled"]}, "charge_correction_eV": 4.48, "nearest_atoms": ["Ti 0.00 0.00 0.00", "N 0.00 1.68 1.24", "N 0.00 1.68 -1.24", "N 1.45 -0.84 1.24", "N 1.45 -0.84 -1.24", "N -1.45 -0.84 1.24", "N -1.45 -0.84 -1.24", "W 2.88 0.00 0.00", "W -1.44 2.50 0.00", "W 1.44 -2.50 0.00", "W 1.44 2.50 0.00", "W -2.89 0.00 0.00", "W -1.44 -2.50 0.00"]}], "run_times": ["r²SCAN+rVV10 single point in our DFT code (112 atoms): 21 s on 4 vCPUs (AMD EPYC).", "r²SCAN+rVV10 rough relaxations of the search, up to eight in turn, in our DFT code, 15 runs (112 atoms): 76 to 2,212 s each on 4 vCPUs (AMD EPYC 9755).", "relaxations with a learned potential, and not DFT (112 atoms): 10 s on one shared H100.", "r²SCAN+rVV10 single point in our DFT code, 5 runs (252 atoms): 49 to 246 s each on 16 vCPUs (AMD EPYC, AMD EPYC 9755).", "r²SCAN+rVV10 relaxation in our DFT code, 7 runs (252 atoms): 146 to 437 s each on 16 vCPUs (AMD EPYC 9755).", "HSE06 single point in our DFT code (252 atoms): 15 s on one H200.", "HSE06 relaxation in our DFT code, 5 runs (252 atoms): 16 to 31 s each on one H100.", "HSE06 search for a lower electronic state in our DFT code, 3 runs (252 atoms): 52 to 87 s each on one H100.", "r²SCAN+rVV10 search for a lower electronic state in our DFT code, 3 runs (252 atoms): 750 to 1,056 s each on 16 vCPUs (AMD EPYC 9755).", "screened hybrid single point in our DFT code (252 atoms): 31 s on one H200.", "screened hybrid single point with a search for a lower electronic state in our DFT code, 3 runs (252 atoms): 58 to 142 s each on one H100.", "rev-vdW-DF2 single point in our DFT code (252 atoms): 57 s on 16 vCPUs (AMD EPYC).", "rev-vdW-DF2 relaxation with a search for a lower electronic state in our DFT code, 3 runs (252 atoms): 200 to 456 s each on 16 vCPUs (AMD EPYC 9755).", "r²SCAN+rVV10 spin–orbit single point in our DFT code (252 atoms): 18 s on one H200.", "r²SCAN+rVV10 spin–orbit single point with a search for a lower electronic state in our DFT code, 3 runs (252 atoms): 29 to 48 s each on one H100."]}